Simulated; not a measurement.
{"formula": "MgGa2O4", "space_group": "Fd-3m", "property": "band gap under pressure", "method": {"name": "r²SCAN, from cells of slightly less and more volume with the shape and atoms relaxed, at 0 K", "program": "dft", "known_error": "In our tests of r²SCAN on nine mostly stiff crystals without moments, the gap's dE/d ln V was on average 1.0 eV from the measured one and its dE/dP 7 meV per GPa, though a soft crystal's error per GPa can be many times that."}, "notes": ["The remaining notes are on the crystal's structure and ground state.", "The gap in r²SCAN is typically 20 to 30% too narrow, by our tests."], "caution": "The crystal's structure or ground state is in some doubt; see the notes after the results.", "values": {"gap_slope_with_pressure_meV_per_GPa": 45.4, "gap_slope_with_log_volume_eV": -8.46, "least_direct_gap_slope_with_log_volume_eV": -8.46, "hydrostatic_bulk_modulus_GPa": 186}, "measured": ["Measured: bulk modulus 192 GPa (spinel, single crystal, 298 K, derived from measured elastic stiffnesses).", "Measured: bulk modulus 192 GPa (spinel, derived from measured elastic constants)."], "structure": {"origin_choice": 2, "cell": {"a": 8.339}, "sites": [["Mg", "8a", 0.125, 0.125, 0.125], ["Ga", "16d", 0.5, 0.5, 0.5], ["O", "32e", 0.2613, 0.2613, 0.2613]], "relaxed_in": "r²SCAN", "starting_structure": "a calculated one from the Open Quantum Materials Database"}, "ground_state": {"method": "r²SCAN", "program": "dft", "energy_above_hull_meV_per_atom": 20, "band_gap_eV": 4.11, "magnetic_order": "none"}, "notes_on_the_results": {"notes": ["With 2% less and more volume (steps of 0.02 in ln V), and the shape and atoms relaxed, the pressure changes by +3.88 and −3.56 GPa, which is a bulk modulus of 186 GPa.", "The r²SCAN gap changes by +171 meV when squeezed and by −168 meV when stretched, so dE/d ln V is −8.46 eV and dE/dP is 45.4 meV per GPa.", "The gap stays direct, so the least direct gap has nearly the same slope.", "The remaining notes are on the crystal's structure and ground state.", "The crystal lies 20 meV per atom above another structure of this formula, one from OQMD in space group P4_122."]}, "run_times": {"this_property": ["r²SCAN relaxation in a fixed cell, 2 runs (14 atoms, 7×7×7 k-mesh): 5 s (1 step) and 10 s (3 steps) on 16 vCPUs (AMD EPYC).", "r²SCAN relaxation in a fixed cell (14 atoms, 7×7×7 k-mesh, 3 steps): 16 s on 4 vCPUs (AMD EPYC).", "r²SCAN single point with band energies, 3 runs (14 atoms, 4×4×4 k-mesh, bands at 22 k-points): 7 s each on 4 vCPUs (AMD EPYC), summing to 21 s.", "Together these used 6.5 vCPU-minutes."]}}